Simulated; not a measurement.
{"formula": "Bi2O2(SeO4)", "space_group": "Ccce", "property": "surface energy and band edges", "of": {"face": "(0 1 1)", "termination": "O, with Bi at 0.29 Å beneath it as cut"}, "method": {"name": "r²SCAN on a slab, with HSE06 for the band edges that are marked so", "program": "dft", "known_error": "In our tests on ten faces, ionisation energies were on average 0.4 eV off in HSE06 and 0.8 in r²SCAN, and up to 1.1 and 1.7 too low (MgO), and seven faces' affinities 0.3 and 0.4 eV off on average, and up to 0.9 and 1.2; the surface energy is untested."}, "notes": ["The cut breaks 17.2 Bi–O (2.32 to 2.66 Å) bonds per nm², for the two new faces together.", "The slab is bare and stoichiometric. A learned potential (PET-OMat) chose its cut and starting positions, from which r²SCAN relaxed it, with its middle held. A reconstruction may have been missed.", "The remaining notes are on the crystal's structure and ground state.", "With spin–orbit coupling a gap in r²SCAN is usually too narrow, so it needn't be nearer the real one than the gap without."], "values": {"surface_energy_J_per_m2": 0.26, "ionisation_energy_eV": 6.74, "electron_affinity_eV": 3.99, "ionisation_energy_hse06_eV": 7.26, "electron_affinity_hse06_eV": 3.73, "gap_at_face_eV": 2.74, "tensile_surface_stress_averaged_over_directions_N_per_m": -0.1, "outer_atoms_move_out_from_slab_middle_A": {"O": -0.03}}, "structure": {"origin_choice": 2, "cell": {"a": 5.727, "b": 15.221, "c": 5.746}, "sites": [["Bi", "8f", 0, 0.5788, 0.25], ["Se", "4a", 0, 0.25, 0.25], ["O", "8h", 0.25, 0, 0.0116], ["O", "16i", 0.1569, 0.1803, 0.4063]], "relaxed_in": "r²SCAN", "starting_structure": "a guess, made by putting other elements into another crystal's structure, and relaxing or resizing it with learned potentials", "slab": {"atoms": 108, "thickness_A": 16.1, "surface_cell": {"a": 5.73, "b": 16.27, "gamma": 90.0}}}, "ground_state": {"method": "r²SCAN", "program": "dft", "energy_above_hull_meV_per_atom": 9, "magnetic_order": "none"}, "notes_on_the_results": {"notes": ["The values leave out spin–orbit coupling, which takes the crystal's gap from 2.74 to 2.26 eV, and can move both band edges.", "The remaining notes are on the crystal's structure and ground state.", "Without spin–orbit coupling, a wide gap in r²SCAN of an oxide of Bi is typically within about 10% of the measured edge of absorption."]}, "run_times": {"this_property": ["The learned potential PET-OMat, first guess at the structure, which DFT may not use (18 atoms): 12 s on 4 vCPUs (AMD EPYC).", "The learned potential PET-OMat, screening and relaxations of candidate slabs, 3 runs (at most 128 atoms): from 2.2 min (1 face) to 12 min (13 faces) on 16 vCPUs, summing to 18 min.", "r²SCAN relaxation in a fixed cell, 6 runs (cell with vacuum): from 33 s (54 atoms, 6 k-points, 8 steps) to 1.8 min (90 atoms, 4 k-points, 9 steps) on 16 vCPUs (Intel Xeon), summing to 5.5 min.", "r²SCAN single point, 8 runs (cell with vacuum): from 20 s (36 atoms, 12 k-points) to 2.6 min (108 atoms, 8 k-points) on 16 vCPUs (Intel Xeon), summing to 7.0 min.", "r²SCAN single point, 4 runs: from 20 s (18 atoms, 60 k-points) to 33 s (36 atoms, 6 k-points, cell with vacuum) on 4 vCPUs (Intel Xeon), summing to 1.8 min.", "r²SCAN single point with band energies, 3 runs (cell with vacuum): from 57 s (54 atoms, 12 k-points, bands at 29 k-points) to 5.5 min (108 atoms, 8 k-points, bands at 18 k-points) on 16 vCPUs (Intel Xeon), summing to 8.4 min.", "r²SCAN single point with band energies (18 atoms, 36 k-points, bands at 1 k-point): 10 s on 4 vCPUs (Intel Xeon).", "HSE06 single point with band energies (18 atoms, 36 k-points, bands at 3 k-points): 31 s on 16 vCPUs (Intel Xeon).", "HSE06 single point, 3 runs (cell with vacuum): from 89 s (54 atoms, 4 k-points) to 4.3 min (72 atoms, 3 k-points) on 16 vCPUs (Intel Xeon), summing to 7.6 min.", "Together these used 13 vCPU-hours.", "These runs were for 3 cuts of its faces together."]}}